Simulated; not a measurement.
{"formula": "AgPt2Te3", "space_group": "P-3m1", "property": "relaxed structure and formation energy", "method": {"name": "r²SCAN", "program": "our DFT code", "known_error": "On compounds other than oxides and halides in our tests, it missed measured formation enthalpies by 0.06 eV per atom and volumes by 1.6% on average. Its competing phases and elements may have used any of our builds. Put on one zero, their energies agreed within 0.13 meV per atom in nine of ten, but about one magnetic run in fifty ended in another state."}, "notes": ["A learned potential took the relaxation's first steps, and DFT finished it. No distortion of lower symmetry was looked for, except any that an order of spins or orbitals brings, so the crystal may be unstable against one.", "The values with spin–orbit coupling rest on a further run, with no atom moved. All the others leave it out. In our tests on six compounds, our DFT code and VASP differed by 0.01 eV per atom on average in the coupling's effect on the formation energy.", "The hull is built from a list of measured and predicted phases of these elements, in the same method. Most of those were relaxed by a learned potential and then loosely by DFT, which in a few left the potential's cell as it was.", "In our tests the cohesive energies of 22 transition metals missed by 0.4 eV per atom on average, and a compound carries its elements' errors in proportion.", "The states at the Fermi level are averaged over about 0.1 eV.", "A label such as Pt1 counts that element's sites, in the structure's order.", "The formation energy is relative to fcc Ag, fcc Pt and trigonal Te.", "Our list of phases has no other structure of this formula, so none was compared.", "r²SCAN puts Cu's and Ag's filled d levels too high, so such a compound's gap is typically 0.6 to 1.1 eV too narrow, and can close."], "values": {"formation_energy_eV_per_atom": -0.328, "energy_above_hull_meV_per_atom": 23, "cohesive_energy_eV_per_atom": 3.83, "band_gap_eV": 0.0, "states_at_fermi_level_per_eV_per_atom": 0.15, "unenhanced_sommerfeld_coefficient_mJ_per_K2_per_mol_of_atoms": 0.35, "density_g_per_cm3": 9.92, "volume_Å3_per_atom": 24.58, "magnetic_order": "none", "formation_energy_with_spin_orbit_eV_per_atom": -0.298, "band_gap_with_spin_orbit_eV": 0.0, "states_at_fermi_level_with_spin_orbit_per_eV_per_atom": 0.18, "dimensions_of_bonding": 3, "is_polar": false, "nearest_neighbours_Å": {"Pt–Te": 2.61, "Ag–Pt": 2.86}, "neighbours": {"Ag": "3 Pt at 2.86 Å and 3 Te at 3.21 Å [3 more Te at 3.74 Å]", "Pt1": "6 Te at 2.74 Å [PtTe₆ octahedron, angles 81 to 99°]", "Pt2": "4 Te at 2.61 Å and 2 Ag at 2.86 Å", "Te": "3 Pt (2 at 2.61 and 1 at 2.74 Å) and 1 Ag at 3.21 Å"}, "shortest_distances_of_other_pairs_Å": {"Pt–Pt": 3.98}, "lowest_mixture_of_other_formulas": [{"formula": "Pt2Te3", "space_group": "R-3m", "share_of_atoms": 0.833, "formation_energy_eV_per_atom": -0.421, "structure_is_from": "the Materials Project"}, {"formula": "Ag", "share_of_atoms": 0.167}], "energy_above_that_mixture_meV_per_atom": 23}, "structure": {"cell": {"a": 7.964, "c": 5.371}, "sites": [["Ag", "2d", "1/3", "2/3", 0.3173], ["Pt", "1a", 0, 0, 0], ["Pt", "3e", 0.5, 0, 0], ["Te", "6i", 0.174, 0.826, 0.7532]], "relaxed_in": "r²SCAN", "before_relaxation": {"source": "a calculated one from the Alexandria database", "space_group": "P-3m1", "cell": {"a": 8.024, "c": 5.329}, "sites": [["Ag", "2d", "1/3", "2/3", 0.323], ["Pt", "1a", 0, 0, 0], ["Pt", "3e", 0.5, 0, 0], ["Te", "6i", 0.174, 0.826, 0.7506]]}}, "notes_on_the_results": {"notes": ["Through its 3 Te, Ag shares edges with 3 Pt, and corners with 3 Pt. Through its 6 Te, Pt1 shares edges with 6 Pt, and corners with 6 Ag. Through its 4 Te, Pt2 shares edges with 2 Ag and 2 Pt, and corners with 4 Pt (Pt–Te–Pt 99°).", "No lower state came from starting with parallel spins.", "It has no gap, as the valence and conduction bands overlap, by at least 0.21 eV.", "With spin–orbit coupling it has no gap, as the valence and conduction bands overlap by at least 0.24 eV. Without it there is none, as they overlap by at least 0.21 eV. The two overlaps come from different k-points, so a change in them needn't all be the coupling's."]}, "run_times": {"relaxation_and_ground_state": ["The learned potential PET-MAD, first guess at the structure, which DFT may not use (12 atoms): 13 s on 4 vCPUs (Intel Xeon).", "Our DFT code, r²SCAN single point, 4 runs (12 atoms): from 11 s (144 k-points, light settings) to 20 s (144 k-points, spin-polarised, light settings) on 4 vCPUs (AMD EPYC), summing to 65 s.", "Our DFT code, r²SCAN single point (12 atoms, 432 k-points): 12 s on 16 vCPUs (AMD EPYC).", "Our DFT code, r²SCAN relaxation (12 atoms, 175 k-points, 5 steps): 8 s on 16 vCPUs (AMD EPYC).", "Our DFT code, r²SCAN single point with band energies, 2 runs (12 atoms, 180 k-points): 15 s (bands at 118 k-points) and 27 s (bands at 329 k-points) on 16 vCPUs (AMD EPYC).", "Our DFT code, r²SCAN single point with band energies, 2 runs (12 atoms, 180 k-points): 17 s (bands at 6 k-points) and 19 s (bands at 15 k-points) on 4 vCPUs (AMD EPYC).", "Our DFT code, r²SCAN single point with density of states (12 atoms, 72 k-points, 576-point k-mesh for the density of states): 11 s on 16 vCPUs (AMD EPYC).", "Our DFT code, r²SCAN+SOC single point with density of states (12 atoms, 72 k-points, 576-point k-mesh for the density of states): 25 s on 16 vCPUs (AMD EPYC).", "Our DFT code, r²SCAN+SOC single point with band energies (12 atoms, 72 k-points, bands at 11 k-points): 12 s on 16 vCPUs (AMD EPYC).", "Together these used 37 vCPU-minutes."]}}